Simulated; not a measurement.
{"formula": "Cr2RuIr5", "space_group": "Amm2", "property": "a calculation that gave no result", "of": {"calculation": "magnetocrystalline anisotropy", "settings": {"functional": "r2SCAN", "self-consistent": false}}, "method": {"name": "magnetocrystalline anisotropy, for the crystal as relaxed in r²SCAN", "program": "dft"}, "notes": ["The remaining notes are on the crystal's structure and ground state.", "r²SCAN puts the magnetic metals Cr, Fe and Co too low in energy beside many of their compounds, so one that has been made can seem unstable, most of all where that element is among its competing phases.", "The magnetic orders were compared without spin–orbit coupling, which is strong on Ru, and can change which is lowest.", "r²SCAN can give a metal moments that are too large, or that the real one lacks, and can choose the wrong order."], "structure": {"cell": {"a": 4.303, "b": 5.406, "c": 9.364}, "sites": [["Cr", "2a", 0, 0, 0], ["Cr", "2b", 0.5, 0, 0.3329], ["Ru", "2a", 0, 0, 0.4989], ["Ir", "2b", 0.5, 0, 0.8346], ["Ir", "4d", 0, 0.2482, 0.251], ["Ir", "4e", 0.5, 0.2486, 0.0821]], "relaxed_in": "r²SCAN", "starting_structure": "a calculated one from the Open Quantum Materials Database"}, "ground_state": {"method": "r²SCAN", "program": "dft", "energy_above_hull_meV_per_atom": 26, "magnetic_order": "ferrimagnetic"}, "notes_on_the_results": {"notes": ["The anisotropy is not settled, since the finest k-mesh gives K = 0.91 MJ/m³, but only to within about 0.44. Spin–orbit coupling is added to the collinear state by second variation. In r²SCAN the spin moments within atomic spheres are Cr1 1.89, Cr2 1.91, Ru −0.72, Ir1 −0.35, Ir2 −0.33, Ir3 −0.33 μB. The net spin moment gives μ₀M = 0.15 T. The magnetic atoms are taken to be those of Cr1 and Cr2. The finest k-mesh has 11,907 points, with 70 empty bands and a smearing of 0.1 eV."]}, "run_times": {"this_calculation": ["r²SCAN single point with force-theorem magnetic anisotropy, 3 runs (8 atoms, 441 k-points, spin-polarised): from 63 s to 9.5 min (11,907-point k-mesh for the non-self-consistent bands) on 16 vCPUs (AMD EPYC), summing to 14 min.", "pymatgen, Ewald sums of magnetic dipoles: 1 s on 4 vCPUs (AMD EPYC).", "Together these used 3.6 vCPU-hours."]}}